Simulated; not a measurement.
{"formula": "La2RuC", "space_group": "Immm", "property": "electric field gradients and quadrupole couplings", "method": {"name": "r²SCAN+rVV10", "program": "dft", "known_error": "In our tests on 74 crystals, none a known magnet or with a U, 83 quadrupole couplings lay typically 10% from the measured ones, but small ones can be far off, and in four salts with nearly degenerate d orbitals Fe's Mössbauer splittings were mostly 1.6 to 3 times too large."}, "notes": ["The gradients are for atoms at rest. Vzz is the tensor's principal value of largest size. A coupling is the size of eQVzz/h, for the isotope's tabulated quadrupole moment Q (Stone, IAEA, INDC(NDS)-0833, 2021).", "The gradients are those of the magnetic state, whose order, uneven filling of the orbitals or slight distortion can give a site a gradient or an asymmetry that the structure's symmetry forbids. Where it makes a site's atoms differ, the largest is given. An NQR line leaves out the hyperfine field of that order, which would split it.", "The remaining notes are on the crystal's structure and ground state.", "r²SCAN+rVV10 can give a metal moments that are too large, or that the real one lacks, and can choose the wrong order."], "caution": "Some of these results are doubtful; see the notes after them.", "structure": {"cell": {"a": 3.746, "b": 3.9, "c": 14.362}, "sites": [["La", "4i", 0, 0, 0.3764], ["Ru", "2a", 0, 0, 0], ["C", "2d", 0.5, 0, 0.5]], "relaxed_in": "r²SCAN+rVV10", "starting_structure": "a calculated one from the Alexandria database"}, "values": {"sites": {"La": {"Vzz_1e21_V_per_m2": -7.17, "asymmetry": 0.95, "Vzz_axis": "along c", "isotope": "139La", "quadrupole_coupling_size_MHz": 35.7, "highest_NQR_line_MHz": 6.9}, "Ru": {"Vzz_1e21_V_per_m2": -29.0, "asymmetry": 0.07, "isotope": "101Ru", "quadrupole_coupling_size_MHz": 323, "highest_NQR_line_MHz": 96.7}, "C": {"Vzz_1e21_V_per_m2": -3.04, "asymmetry": 0.01}}}, "ground_state": {"method": "r²SCAN+rVV10", "program": "dft", "energy_above_hull_meV_per_atom": 122, "magnetic_order": "antiferromagnetic"}, "notes_on_the_results": {"notes": ["At Ru and C, a coarser mesh of k-points may change the gradient by up to a quarter, or by 0.04 × 10²¹ V/m² where it is small.", "Where the asymmetry is near 1, Vzz's sign and axis say little."]}, "run_times": {"this_property": ["r²SCAN+rVV10 single point with electric field gradients, 2 runs (8 atoms, spin-polarised): 50 s (864 k-points) and 72 s (1,800 k-points) on 16 vCPUs (AMD EPYC)."]}}